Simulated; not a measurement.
{"formula": "Ca6Co(CN2)2N3", "space_group": "P2_12_12", "property": "lattice thermal conductivity", "of": {"temperature_K": 600}, "method": {"name": "the phonons' Boltzmann equation with three-phonon, four-phonon and isotope scattering but none by spins, and wave-like tunnelling between branches, on forces from r²SCAN", "program": "The DFT code, and phono3py 4.13, with our own scripts for the force constants, the four-phonon rates and the isotopes' scattering", "known_error": "In our test of r²SCAN near 300 K on 7 crystals with such strongly damped phonons, it was typically a factor of 1.4 from the measured value, and mostly too low. None of those was a metal or a magnet, or held hydrogen. Our first tests had four-phonon rates from the quartic constants alone. With this record's method, on r²SCAN's or r²SCAN+rVV10's forces from the DFT code, 68 crystals' conductivities near 300 K lay a median of 12% above their measured values, and missed them by a factor of 1.3 on average. Most of those have no molecular ion."}, "notes": ["The crystal is taken as perfectly ordered, and any mixing of its elements on one kind of site, as in a solid solution, would usually lower the conductivity, and greatly if their masses differ widely.", "The conductivity is a mean over directions, for the perfect lattice as it is at 0 K, whether or not that survives to this temperature.", "The force constants were fitted to the forces in 36 randomly displaced supercells, with Born charges found by perturbation theory with PBEsol+U, on the crystal as relaxed in that, with a U of 3.32 eV on Co.", "The forces are those of the antiferromagnetic state that was calculated, at 0 K. Heat that the spins carry is left out, and so is their scattering of phonons. That scattering would lower the lattice's part, above all where the spins are disordered. In our test at 300 K, MnF₂, MnO and MnTe, and NiO and Fe₂O₃ with a U, came out at 0.7 to 1.4 times their measured conductivities, but Cr₂O₃ at 3.4 times.", "The strongest bonds set the cubic forces' share, which says little of a loosely held atom.", "The carriers' medians are weighted by the heat that each mode carries, and that of the free path needn't be the product of the other two. These medians follow whichever modes still carry the heat, so more scattering can raise them.", "The carriers' speed along a direction is only its part that way, and the figures that name no direction are of the mean.", "Branches are counted from the lowest at each wavevector.", "The phonons' mesh has 165 wavevectors, and a listed mode's share of the heat is that of all its equivalent wavevectors together. The modes nearest Γ also stand for the longer waves that the mesh misses, so their shares, and those of the lowest frequencies, depend on the mesh.", "Tunnelling between branches is in the conductivity, and is left out of the shares of the heat and of the medians.", "An element's sites are numbered in the order in which the structure lists them.", "The heat capacity and the diffusivity too are the vibrations' alone.", "Wavevectors q are in the reciprocal axes of the conventional cell.", "The remaining notes are on the crystal's structure and ground state.", "r²SCAN can choose the wrong magnetic order, or give one to a crystal that really has none."], "caution": "Some of these results are doubtful; see the notes after them.", "structure": {"cell": {"a": 9.373, "b": 13.94, "c": 3.589}, "sites": [["Ca", "4c", 0.0643, 0.3898, 0.4115], ["Ca", "4c", 0.1018, 0.8379, 0.0421], ["Ca", "4c", 0.2389, 0.5513, 0.9114], ["Co", "2a", 0, 0, 0.5593], ["C", "4c", 0.2112, 0.2175, 0.7186], ["N", "2b", 0, 0.5, 0.9116], ["N", "4c", 0.1136, 0.2571, 0.8879], ["N", "4c", 0.1725, 0.9408, 0.562], ["N", "4c", 0.1817, 0.6822, 0.4247]], "relaxed_in": "r²SCAN", "starting_structure": "a guess, made by putting other elements into another crystal's structure, and relaxing or resizing it with learned potentials"}, "values": {"conductivity_W_per_m_K": 2.1, "conductivity_by_axis_W_per_m_K": {"a": 2.1, "b": 1.3, "c": 2.8}, "isotopically_pure_conductivity_W_per_m_K": 2.1, "conductivity_in_100_nm_grains_W_per_m_K": 2.0, "conductivity_by_axis_within_one_100_nm_grain_W_per_m_K": {"a": 2.0, "b": 1.2, "c": 2.7}, "frequency_below_which_heat_is_carried_in_100_nm_grains_cm-1": {"50%": 90, "90%": 224}, "percent_of_heat_by_the_lowest_three_branches_in_100_nm_grains": 40, "lattice_thermal_diffusivity_mm2_per_s": 0.82, "isochoric_heat_capacity_MJ_per_m3_K": 2.53, "heat_carriers": {"median_free_path_nm": null, "median_speed_km_per_s": 3.0, "median_lifetime_ps": null, "percent_of_heat_capacity_that_carries_half_the_heat": null}, "heat_carriers_along_the_best_direction": {"median_speed_km_per_s": 2.1, "median_lifetime_ps": null, "percent_of_heat_capacity_that_carries_half_the_heat": null}, "heat_carriers_along_the_worst_direction": {"median_speed_km_per_s": 2.1, "median_lifetime_ps": null, "percent_of_heat_capacity_that_carries_half_the_heat": null}, "frequency_below_which_heat_is_carried_cm-1": {"50%": 81, "90%": 215}, "percent_of_heat_by_frequency_cm-1": {"0 to 50": 20, "50 to 100": 40, "100 to 150": 21, "150 to 200": 8, "200 to 250": 4, "250 to 300": 1, "300 to 350": 1, "over 350": 5}, "percent_of_heat_by_branch": {"1": 13, "2": 19, "3": 12, "4": 9, "5": 7, "6": 3, "7 to 96": 38}, "modes_that_carry_the_most_heat": [{"branch": 3, "at": "q = (0, 0, 1/11)", "equivalent_wavevectors": 2, "frequency_cm-1": 54, "speed_km_per_s": 6.0, "lifetime_ps": null, "percent_of_heat": null}, {"branch": 2, "at": "q = (1/5, 1/3, 1/11)", "equivalent_wavevectors": 8, "frequency_cm-1": 51, "speed_km_per_s": 3.7, "lifetime_ps": null, "percent_of_heat": null}, {"branch": 2, "at": "q = (0, 0, 1/11)", "equivalent_wavevectors": 2, "frequency_cm-1": 31, "speed_km_per_s": 3.7, "lifetime_ps": null, "percent_of_heat": null}, {"branch": 4, "at": "q = (1/5, 0, 1/11)", "equivalent_wavevectors": 4, "frequency_cm-1": 73, "speed_km_per_s": 5.4, "lifetime_ps": null, "percent_of_heat": null}, {"branch": 2, "at": "q = (1/5, 0, 0)", "equivalent_wavevectors": 2, "frequency_cm-1": 27, "speed_km_per_s": 3.8, "lifetime_ps": null, "percent_of_heat": null}, {"branch": 2, "at": "q = (1/5, 0, 1/11)", "equivalent_wavevectors": 4, "frequency_cm-1": 43, "speed_km_per_s": 3.8, "lifetime_ps": null, "percent_of_heat": null}, {"branch": 1, "at": "q = (1/5, 0, 0)", "equivalent_wavevectors": 2, "frequency_cm-1": 26, "speed_km_per_s": 3.6, "lifetime_ps": null, "percent_of_heat": null}, {"branch": 2, "at": "q = (0, 1/3, 1/11)", "equivalent_wavevectors": 4, "frequency_cm-1": 42, "speed_km_per_s": 3.5, "lifetime_ps": null, "percent_of_heat": null}], "heat_capacity_weighted_anharmonic_linewidth_percent_of_frequency": 6.1, "that_linewidth_without_four_phonon_scattering_percent": 3.2, "cubic_forces_at_classical_thermal_displacements_percent_of_harmonic": 25, "four_phonon_percent_of_heat_carrying_phonons_scattering": 11, "tunnelling_percent_of_conductivity": 38}, "ground_state": {"method": "r²SCAN", "program": "dft", "energy_above_hull_meV_per_atom": 0, "magnetic_order": "antiferromagnetic"}, "notes_on_the_results": {"notes": ["The isotopes' scattering is by Tamura's formula, with each atom's density of modes from our own sum over 10,416 wavevectors, in place of phono3py's widths.", "The four-phonon rates are our own sum of the golden rule. Beside the quartic constants, their amplitude has the cubic ones in second order, which cancel much of the quartic term where stiff bonds swing. Here four-phonon scattering still gives much of the mean linewidth. Small errors in the fitted constants can spoil that cancellation, so the linewidth may be too high, and the conductivity too low.", "Resonances, which the three-phonon rates already count, are subtracted from the four-phonon ones, and a rate that then falls below zero is set to zero.", "The conductivity along b may not be converged, since the mesh of phonons has no more wavevectors along b than the coarser one that checks it.", "In a piezoelectric crystal single modes' lifetimes are sensitive to the dynamical quadrupoles, which are left out. So the listed modes have no lifetimes or shares of the heat, and only the speed is given for the carriers.", "The conductivity would be 9% higher without four-phonon scattering, and 2% lower in the relaxation-time approximation.", "Our own correction for the longest sound waves, which phono3py's mesh samples poorly, gives 7% of the conductivity.", "The grains' walls are taken to scatter every phonon. The conductivity in grains includes 0.79 W/(m K) of tunnelling, which was calculated again with the walls' scattering added to the modes' widths. The values by axis within one grain include tunnelling.", "Tunnelling isn't calculated again for the mean values without four-phonon scattering and with one isotope of each element, but is held at 0.79 W/(m K).", "By the fitted force constants, the lowest optical mode at Γ is 36 cm⁻¹, moving the atoms mostly along c, with 62% of its kinetic energy on Ca (34% on Ca2 and 16% on Ca3), 18% on N and 18% on Co; and the lowest mode of the waves that double the cell, at q = (0, 1/2, 0), is 22 cm⁻¹, moving the atoms mostly along c, with 58% of its kinetic energy on Ca (25% on Ca2 and 17% on Ca3), 22% on N and 15% on Co. Under 40 cm⁻¹ the fit can be off by tens of cm⁻¹, and can hide a weak instability. A mode can be low because its atoms are heavy, so these shares needn't show which atom is held most loosely.", "At 600 K its phonons are strongly damped. Heat then also shifts their frequencies, which is left out, and can change the value by a third or more.", "A separate calculation of its harmonic spectrum, by frozen waves, found no imaginary mode at its own wavevectors.", "The remaining notes are on the crystal's structure and ground state.", "Without a U, the gap in r²SCAN of a compound with moments on an open d shell can be several times too narrow."]}, "run_times": {"this_property": ["Drawing of randomly displaced supercells: 7 s on 4 vCPUs (Intel Xeon).", "r²SCAN single point, 40 runs (spin-polarised): from 70 s (256 atoms, 1 k-point) to 32 min (320 atoms, 2×2×2 k-mesh) on 16 vCPUs, summing to 4.0 h.", "PBEsol+U single point, 3 runs (64 atoms, spin-polarised): from 20 s (12 k-points) to 85 s (48 k-points) on 16 vCPUs (AMD EPYC), summing to 2.1 min.", "PBEsol+U search for the lowest filling of the orbitals (64 atoms, 4 k-points, spin-polarised, light settings): 1.7 min on 16 vCPUs (AMD EPYC).", "PBEsol+U relaxation (64 atoms, 12 k-points, spin-polarised, 8 steps): 70 s on 16 vCPUs (AMD EPYC).", "PBEsol+U single point with band energies, 2 runs (64 atoms, 48 k-points, spin-polarised): 56 s (bands at 5 k-points) and 2.5 min (bands at 50 k-points) on 16 vCPUs (AMD EPYC).", "PBEsol+U DFPT permittivity and Born charges with their ground state (64 atoms, 16 k-points, 256-point k-mesh for the field's response in a reduced basis, spin-polarised): 16 min on 32 vCPUs (AMD EPYC).", "phono3py and our own script, phonon Boltzmann transport with three-phonon scattering and randomly sampled four-phonon processes, after a fit of force constants to given forces (32 atoms, 165 three-phonon q-points): 26 min on 16 vCPUs (AMD EPYC).", "Together these used 82 vCPU-hours."]}}